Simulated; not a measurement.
{"formula": "FrSb2Te4", "space_group": "P-1", "property": "electric field gradients and quadrupole couplings", "method": {"name": "r²SCAN+rVV10", "program": "dft", "known_error": "In our tests on 74 crystals, 83 quadrupole couplings of various elements lay typically 10% from the measured ones, and within 25% four times in five, though small ones can be far off."}, "notes": ["The gradients are for atoms at rest. Vzz is the tensor's principal value of largest size. A coupling is the size of eQVzz/h, for the isotope's tabulated quadrupole moment Q (Stone, IAEA, INDC(NDS)-0833, 2021). A site's number counts its element's sites in the structure's order.", "Spin–orbit coupling is left out, which can move the gradients at and beside Sb and Te. In our tests it moved some heavy elements' by next to nothing, and Bi's in Bi₂Se₃ by over half.", "We haven't compared a gradient at Fr with measurement, so the known error doesn't cover it.", "The remaining notes are on the crystal's structure and ground state.", "Nearly all the compounds of Fr from which the hull is built are copies of like elements' compounds, so a missing competing phase is likelier than usual.", "Without spin–orbit coupling, a narrow gap in r²SCAN+rVV10 of a compound of Sb, Te, Hg or Tl can be too wide as well as too narrow."], "caution": "Some of these results are doubtful; see the notes after them.", "structure": {"cell": {"a": 6.989, "b": 7.556, "c": 10.511, "alpha": 80.08, "beta": 85.25, "gamma": 74.51}, "sites": [["Fr", "2i", 0.1603, 0.1828, 0.0557], ["Sb", "2i", 0.1578, 0.1948, 0.5258], ["Sb", "2i", 0.4436, 0.6065, 0.6549], ["Te", "2i", 0.0895, 0.4895, 0.7021], ["Te", "2i", 0.219, 0.8522, 0.3865], ["Te", "2i", 0.342, 0.942, 0.754], ["Te", "2i", 0.3927, 0.6017, 0.0944]], "relaxed_in": "r²SCAN+rVV10", "starting_structure": "a guess, made by putting other elements into another crystal's structure, with its cell estimated from like compounds, by learned potentials and a fit to DFT's volumes"}, "values": {"sites": {"Fr": {"Vzz_1e21_V_per_m2": -10.2, "asymmetry": 0.61}, "Sb1": {"Vzz_1e21_V_per_m2": -17.4, "asymmetry": 0.11, "Vzz_axis": "at 13° to its shortest bond (to Te)", "isotope": "121Sb", "quadrupole_coupling_size_MHz": 229, "highest_NQR_line_MHz": 68.4}, "Sb2": {"Vzz_1e21_V_per_m2": -16.3, "asymmetry": 0.74, "Vzz_axis": "at 58° to its shortest bond (to Te)", "isotope": "121Sb", "quadrupole_coupling_size_MHz": 214, "highest_NQR_line_MHz": 59.1}, "Te1": {"Vzz_1e21_V_per_m2": 37.5, "asymmetry": 0.65}, "Te2": {"Vzz_1e21_V_per_m2": 40.7, "asymmetry": 0.67}, "Te3": {"Vzz_1e21_V_per_m2": -44.1, "asymmetry": 0.77}, "Te4": {"Vzz_1e21_V_per_m2": -65.8, "asymmetry": 0.98}}}, "ground_state": {"method": "r²SCAN+rVV10", "program": "dft", "energy_above_hull_meV_per_atom": 0, "magnetic_order": "none"}, "notes_on_the_results": {"notes": ["By Löwdin's projections, Sb1's p orbital along the axis of Vzz holds 1.00 electrons, and the two across it 0.88 each on average; Sb2's p orbital along the axis of Vzz holds 1.06 electrons, and the two across it 0.89 each on average. These counts move charge from anions to cations, so they compare only between sites with like neighbours, and to about 0.03 electron. In our tests an imbalance of under 0.2 electron followed the gradient poorly.", "Where the asymmetry is near 1, Vzz's sign and axis say little."]}, "run_times": {"this_property": ["r²SCAN+rVV10 single point with electric field gradients (14 atoms, 90 k-points): 29 s on 16 vCPUs (Intel Xeon).", "r²SCAN+rVV10 single point (14 atoms, 90 k-points): 66 s on 16 vCPUs (Intel Xeon).", "Together these used 25 vCPU-minutes."]}}